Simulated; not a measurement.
{"formula": "La2Bi2O7", "space_group": "Fd-3m", "property": "shifts of the vibrations at Γ with pressure", "method": {"name": "harmonic modes at Γ, from force constants by perturbation theory in r²SCAN, in cells with 2% less and more volume, with the shape and atoms relaxed", "program": "The DFT code, with our own scripts for the modes and their slopes", "known_error": "In our only test on a metal, Sb, the slope was nearly twice the measured one, while in 14 insulators without moments, half of 62 measured slopes, all under 10 cm⁻¹ per GPa, were met within 0.4."}, "notes": ["A Grüneisen parameter is −d ln ν/d ln V, and a slope is that times the frequency over the bulk modulus, both at zero pressure and 0 K.", "A line whose frequency is imaginary or zero is given no shift.", "Under 50 cm⁻¹ neither a Grüneisen parameter nor a slope counts as a value, since a small error in the forces can change them much.", "In our tests, two codes' Grüneisen parameters differed by up to 0.15 for lines above 170 cm⁻¹, and mostly by up to 0.4 for those from 90 to 150, and none under 90 was compared. For a line near 90 cm⁻¹ that pressure softens fast, they were −5.9 and −4.4.", "A negative frequency is an imaginary one.", "The k-points can move a metal's low modes far: in our tests a denser mesh raised one by half in one metal, and made a large imaginary one real in another.", "The vibrations are calculated without spin–orbit coupling, which can shift them with such heavy atoms."], "caution": "Some of these results are doubtful; see the notes after them.", "structure": {"origin_choice": 2, "cell": {"a": 11.169}, "sites": [["La", "16c", 0, 0, 0], ["Bi", "16d", 0.5, 0.5, 0.5], ["O", "8a", 0.125, 0.125, 0.125], ["O", "48f", 0.409, 0.125, 0.125]], "relaxed_in": "r²SCAN", "starting_structure": "a calculated one from the Materials Project"}, "values": {"highest_mode_slope_cm-1_per_GPa": null, "highest_mode_gruneisen_parameter": null, "least_gruneisen_parameter_of_modes_from_50_cm-1": null, "modes": [{"frequency_cm-1": -404, "symmetry": "T2g", "allowed_in": "Raman", "gruneisen_parameter": null, "slope_cm-1_per_GPa": null, "kinetic_energy_and_motion": "O 100%; stretches Bi–O"}, {"frequency_cm-1": 37, "symmetry": "T1u", "allowed_in": "infrared", "gruneisen_parameter": null, "slope_cm-1_per_GPa": null, "kinetic_energy_and_motion": "Bi 44%, O 41%"}, {"frequency_cm-1": 70, "symmetry": "T2u", "allowed_in": "neither Raman nor infrared", "gruneisen_parameter": null, "slope_cm-1_per_GPa": null, "kinetic_energy_and_motion": "La 83%, Bi 17%"}, {"frequency_cm-1": 77, "symmetry": "Eu", "allowed_in": "neither Raman nor infrared", "gruneisen_parameter": null, "slope_cm-1_per_GPa": null, "kinetic_energy_and_motion": "Bi 53%, La 30%, O 17%"}, {"frequency_cm-1": 95, "symmetry": "T2u", "allowed_in": "neither Raman nor infrared", "gruneisen_parameter": null, "slope_cm-1_per_GPa": null, "kinetic_energy_and_motion": "Bi 80%, La 17%"}, {"frequency_cm-1": 104, "symmetry": "T1u", "allowed_in": "infrared", "gruneisen_parameter": null, "slope_cm-1_per_GPa": null, "kinetic_energy_and_motion": "La 57%, O 27%, Bi 16%"}, {"frequency_cm-1": 105, "symmetry": "Eu", "allowed_in": "neither Raman nor infrared", "gruneisen_parameter": null, "slope_cm-1_per_GPa": null, "kinetic_energy_and_motion": "La 58%, O 37%"}, {"frequency_cm-1": 123, "symmetry": "A2u", "allowed_in": "neither Raman nor infrared", "gruneisen_parameter": null, "slope_cm-1_per_GPa": null, "kinetic_energy_and_motion": "O 75%, La 24%"}, {"frequency_cm-1": 124, "symmetry": "T1u", "allowed_in": "infrared", "gruneisen_parameter": null, "slope_cm-1_per_GPa": null, "kinetic_energy_and_motion": "La 67%, Bi 30%"}, {"frequency_cm-1": 147, "symmetry": "T1u", "allowed_in": "infrared", "gruneisen_parameter": null, "slope_cm-1_per_GPa": null, "kinetic_energy_and_motion": "O 67%, Bi 21%"}, {"frequency_cm-1": 171, "symmetry": "A2u", "allowed_in": "neither Raman nor infrared", "gruneisen_parameter": null, "slope_cm-1_per_GPa": null, "kinetic_energy_and_motion": "Bi 98%"}, {"frequency_cm-1": 204, "symmetry": "T1g", "allowed_in": "neither Raman nor infrared", "gruneisen_parameter": null, "slope_cm-1_per_GPa": null, "kinetic_energy_and_motion": "O 100%"}, {"frequency_cm-1": 214, "symmetry": "Eg", "allowed_in": "Raman", "gruneisen_parameter": null, "slope_cm-1_per_GPa": null, "kinetic_energy_and_motion": "O 100%"}, {"frequency_cm-1": 235, "symmetry": "T2u", "allowed_in": "neither Raman nor infrared", "gruneisen_parameter": null, "slope_cm-1_per_GPa": null, "kinetic_energy_and_motion": "O 98%"}, {"frequency_cm-1": 245, "symmetry": "T1u", "allowed_in": "infrared", "gruneisen_parameter": null, "slope_cm-1_per_GPa": null, "kinetic_energy_and_motion": "O 66%, Bi 24%"}, {"frequency_cm-1": 251, "symmetry": "Eu", "allowed_in": "neither Raman nor infrared", "gruneisen_parameter": null, "slope_cm-1_per_GPa": null, "kinetic_energy_and_motion": "O 46%, Bi 42%"}, {"frequency_cm-1": 264, "symmetry": "A2u", "allowed_in": "neither Raman nor infrared", "gruneisen_parameter": null, "slope_cm-1_per_GPa": null, "kinetic_energy_and_motion": "La 74%, O 25%"}, {"frequency_cm-1": 304, "symmetry": "T2g", "allowed_in": "Raman", "gruneisen_parameter": null, "slope_cm-1_per_GPa": null, "kinetic_energy_and_motion": "O 100%"}, {"frequency_cm-1": 307, "symmetry": "T1u", "allowed_in": "infrared", "gruneisen_parameter": null, "slope_cm-1_per_GPa": null, "kinetic_energy_and_motion": "O 92%"}, {"frequency_cm-1": 353, "symmetry": "T2g", "allowed_in": "Raman", "gruneisen_parameter": null, "slope_cm-1_per_GPa": null, "kinetic_energy_and_motion": "O 100%; stretches Bi–O"}, {"frequency_cm-1": 363, "symmetry": "T1u", "allowed_in": "infrared", "gruneisen_parameter": null, "slope_cm-1_per_GPa": null, "kinetic_energy_and_motion": "O 91%; stretches Bi–O"}, {"frequency_cm-1": 404, "symmetry": "A1g", "allowed_in": "Raman", "gruneisen_parameter": null, "slope_cm-1_per_GPa": null, "kinetic_energy_and_motion": "O 100%"}, {"frequency_cm-1": 448, "symmetry": "T2u", "allowed_in": "neither Raman nor infrared", "gruneisen_parameter": null, "slope_cm-1_per_GPa": null, "kinetic_energy_and_motion": "O 98%; stretches Bi–O"}, {"frequency_cm-1": 448, "symmetry": "T2g", "allowed_in": "Raman", "gruneisen_parameter": null, "slope_cm-1_per_GPa": null, "kinetic_energy_and_motion": "O 100%"}, {"frequency_cm-1": 479, "symmetry": "T1g", "allowed_in": "neither Raman nor infrared", "gruneisen_parameter": null, "slope_cm-1_per_GPa": null, "kinetic_energy_and_motion": "O 100%; stretches Bi–O"}], "bulk_modulus_GPa": 136}, "ground_state": {"method": "r²SCAN", "program": "dft", "energy_above_hull_meV_per_atom": 59, "magnetic_order": "none"}, "notes_on_the_results": {"notes": ["If it's really a metal, free electrons largely hide the infrared lines.", "An imaginary frequency means that in r²SCAN the crystal would distort along that vibration. Moving the atoms along the vibration at 404i cm⁻¹ would lower the space group to R-3m or Imma, or further, depending on how its components are combined.", "No shift counts as a value, since the structure is unstable as calculated.", "Its harmonic spectrum, by frozen waves, has a mode of 402i cm⁻¹ at L, so the crystal may distort at 0 K, and all of this is for the undistorted structure.", "The remaining notes are on the crystal's structure and ground state.", "Learned potentials relaxed some other structures of this formula and put them higher, and DFT didn't calculate them, so one may still be lower.", "By the formula's charges, its Bi has a partly filled s shell, so in the real crystal those ions may split into two valences and open a gap. In our tests BaBiO₃, SrBiO₃ and BiO₂ were metals with one Bi site, but had gaps in lower forms with two."]}, "run_times": {"this_property": ["r²SCAN relaxation in a fixed cell, 3 runs (22 atoms, 7×7×7 k-mesh): from 11 s to 16 s (both of those: 3 steps) on 16 vCPUs, summing to 42 s.", "r²SCAN DFPT Γ-point phonons with their ground state, 3 runs (22 atoms, 7×7×7 k-mesh): 50 to 87 min each on 16 vCPUs (Intel Xeon), summing to 3.2 h.", "Together these used 52 vCPU-hours."]}}